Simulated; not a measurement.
{"material": "Y₂Au on Ge(111)", "family": "metallic compounds on silicon and germanium", "design": {"semiconductor": "Ge", "face": "(111)", "contact": "Y2Au"}, "name": "Y₂Au on Ge(111)", "semiconductor": "Ge", "semiconductor_face": "(111)", "contact": "Y2Au", "contact_structure": "relaxed from COD 2018284", "contact_space_group": "Pnma", "spin": "none, so any magnetic order is left out", "terminating_element": null, "segregated_element": null, "method": "Periodic cells of alternating semiconductor and contact, each with two interfaces and its own orientation of the contact, which takes the strain. The learned potential PET-MAD chose each cell's endings and arrangement. Our DFT code then relaxed all but the semiconductor's middle in r²SCAN (PAW, 480 eV). A barrier joins r²SCAN's Fermi level to the bulk's HSE06 band edges through the electrostatic potential in that middle, with spin–orbit coupling in the valence edge. It and the interface energy are means of the cell's two interfaces. The interface energy is against the bulk semiconductor and the strained contact, whose strain energy is the learned potential's, at the chemical potentials given, which are in the middle of any range that is left free, and against the pure element for any added atoms. That with no reservoir has each cell at the potentials that favour it least, of those that the two crystals allow. A relaxation has settled once its forces are under 0.12 eV/Å and the next step promises under 0.03 eV, or once they are under 0.35 eV/Å and two steps have gained under 0.03 eV.", "check_against_measurements": {"summary": "This method failed its comparison with measurements on such contacts. Against published barriers of 12 compound contacts on Si and Ge, half of them sputtered nitrides and most with one reading, it was 0.30 eV off (root mean square). The difference between two contacts was 0.36 eV off, which is worse than the 0.26 eV of predicting none, and had the right sign in only 7 of 18 pairs that differ by 0.2 eV or more. Three of the nitrides, including the worst miss, had an amorphous layer at the interface, which the calculation lacks, but it fails without them too. SiGe and interface energies are unchecked. So these values are this method's, and aren't known to be a real contact's.", "properties": {}}, "known_limit": "In the comparison with measurements, six of the seven contacts on Ge whose electron barriers were calculated under 0.35 eV measure 0.49 to 0.60 eV. So a low calculated electron barrier on Ge, or a high one for holes, is probably not a real contact's.", "notes": ["every interface is clean and at 0 K; the search lets the outer 3 to 4 Å of each crystal mix, which for a reactive metal can take up most or all of the contact, as that may be only 11 Å thick", "the search is short and can miss the lowest arrangement, and the barriers have no image lowering or band bending", "the k-mesh is shifted to leave out the zone's centre, so states at a band's very edge aren't sampled; a negative barrier means that the Fermi level lies in the band, and its size is rough", "VASP supplied the band edges' small steps from the k-mesh to the true extrema, and the spin–orbit shift"], "caution": "Some of these results are doubtful; see the notes after them.", "electron_barrier_eV": 0.62, "hole_barrier_eV": 0.04, "hse06_band_gap_eV": 0.65, "interface_energy_J_per_m2": -1.54, "interface_energy_with_no_reservoir_J_per_m2": -1.0, "values_are": "means over the cells", "cells_without_a_result": 0, "barrier_standard_error_eV": 0.14, "barrier_standard_error_is": "from the 0.14 eV by which such a contact's cells usually scatter", "chemical_potentials_against_the_elements_eV": {"Ge": 0.0, "Y": -0.55, "Au": -1.1}, "cells": [{"contact_face": "(100)", "contact_strains_percent": [6.7, 3.0], "area_angstrom2": 97.6, "formula": "Au16Ge112Y44", "electron_barrier_eV": 0.62, "hole_barrier_eV": 0.04, "interface_energy_J_per_m2": -1.54, "k_mesh": [4, 4, 1], "largest_force_eV_per_angstrom": 0.05, "relaxation_settled": true, "thickest_mixed_layer_angstrom": 5.6, "contact_atoms": 60, "contact_atoms_over_3.6_angstrom_from_the_semiconductors": 20, "structure_from_the_learned_potential": {"lattice_angstrom": [[-2.007, 10.427, 0.0], [-8.027, -6.951, 0.0], [-1.116, -3.0, 41.985]], "species": ["Au", "Au", "Au", "Ge", "Au", "Ge", "Ge", "Ge", "Ge", "Y", "Y", "Y", "Y", "Y", "Ge", "Ge", "Ge", "Ge", "Y", "Ge", "Ge", "Y", "Ge", "Ge", "Y", "Ge", "Y", "Y", "Ge", "Ge", "Ge", "Ge", "Ge", "Ge", "Ge", "Ge", "Ge", "Ge", "Ge", "Ge", "Ge", "Ge", "Ge", "Ge", "Ge", "Ge", "Ge", "Ge", "Ge", "Ge", "Ge", "Ge", "Ge", "Ge", "Ge", "Ge", "Ge", "Ge", "Ge", "Ge", "Ge", "Ge", "Ge", "Ge", "Ge", "Ge", "Ge", "Ge", "Ge", "Ge", "Ge", "Ge", "Ge", "Ge", "Ge", "Ge", "Ge", "Ge", "Ge", "Ge", "Ge", "Ge", "Ge", "Ge", "Ge", "Ge", "Ge", "Ge", "Ge", "Ge", "Ge", "Ge", "Ge", "Ge", "Ge", "Ge", "Ge", "Ge", "Ge", "Ge", "Ge", "Ge", "Ge", "Ge", "Ge", "Ge", "Ge", "Ge", "Ge", "Ge", "Ge", "Ge", "Y", "Y", "Ge", "Ge", "Ge", "Ge", "Ge", "Ge", "Y", "Y", "Y", "Ge", "Ge", "Ge", "Y", "Y", "Y", "Y", "Ge", "Ge", "Ge", "Ge", "Y", "Ge", "Au", "Au", "Au", "Au", "Y", "Y", "Y", "Y", "Y", "Y", "Y", "Y", "Au", "Au", "Au", "Au", "Y", "Y", "Y", "Y", "Y", "Y", "Y", "Y", "Au", "Au", "Au", "Au", "Y", "Y", "Y", "Y", "Y", "Y", "Y", "Y"], "cartesian_positions_angstrom": [[-4.533, 5.24, -16.907], [-3.148, 0.141, -16.683], [-6.198, 2.808, -16.461], [-2.217, 8.778, -16.032], [0.203, 3.975, -16.174], [-6.77, -0.972, -14.476], [-2.817, 3.735, -14.907], [-4.387, -1.937, -14.842], [-7.453, 4.34, -14.553], [-8.101, 1.554, -14.112], [-4.977, 5.846, -14.13], [-4.351, 1.351, -14.402], [-6.783, -3.735, -13.498], [-1.799, -1.208, -13.698], [-1.429, 1.975, -13.442], [-2.262, 6.71, -13.238], [0.523, 0.286, -12.756], [-8.181, -1.27, -12.256], [-2.89, 4.054, -11.798], [-7.246, 0.766, -11.011], [-4.935, 6.695, -11.285], [-6.862, 3.962, -11.503], [-5.518, -3.726, -10.912], [-2.672, 0.768, -11.523], [-4.874, -1.1, -11.754], [-5.033, 1.848, -11.679], [-2.025, 8.432, -10.815], [-0.19, 2.032, -10.445], [-7.92, 0.074, -8.643], [-4.11, 6.875, -8.788], [-2.069, 3.538, -8.825], [-5.98, -3.476, -8.507], [-10.015, 3.422, -8.567], [-4.034, -0.026, -8.866], [-5.988, 3.434, -8.766], [-8.072, -2.298, -7.843], [-3.97, -2.254, -7.769], [-2.035, 8.034, -7.783], [-7.959, 4.581, -7.742], [-2.075, 1.166, -7.833], [-4.043, 4.6, -7.807], [-5.913, 1.19, -7.756], [-8.027, -2.317, -5.325], [-2.007, 8.11, -5.325], [-6.02, 1.158, -5.325], [-8.027, 4.634, -5.325], [-2.007, 1.158, -5.325], [-4.013, 4.634, -5.325], [-4.013, -2.317, -5.325], [-6.02, -1.158, -4.506], [-8.027, 2.317, -4.506], [-4.013, 2.317, -4.506], [-6.02, 5.793, -4.506], [-8.027, -4.634, -4.506], [-2.007, 5.793, -4.506], [-2.007, -1.158, -4.506], [-6.02, -1.158, -2.048], [-8.027, 2.317, -2.048], [-4.013, 2.317, -2.048], [-6.02, 5.793, -2.048], [-8.027, -4.634, -2.048], [-2.007, 5.793, -2.048], [-2.007, -1.158, -2.048], [-4.013, 0.0, -1.229], [-6.02, 3.476, -1.229], [-2.007, 3.476, -1.229], [-4.013, 6.951, -1.229], [-6.02, -3.476, -1.229], [-8.027, 0.0, -1.229], [-2.007, 10.427, -1.229], [-4.013, 0.0, 1.229], [-6.02, 3.476, 1.229], [-2.007, 3.476, 1.229], [-4.013, 6.951, 1.229], [-6.02, -3.476, 1.229], [-8.027, 0.0, 1.229], [0.0, 0.0, 1.229], [-2.007, 1.158, 2.048], [-4.013, 4.634, 2.048], [-8.027, -2.317, 2.048], [-2.007, 8.11, 2.048], [-4.013, -2.317, 2.048], [-6.02, 1.158, 2.048], [-8.027, 4.634, 2.048], [-2.007, 1.158, 4.506], [-4.013, 4.634, 4.506], [-8.027, -2.317, 4.506], [-2.007, 8.11, 4.506], [-4.013, -2.317, 4.506], [-6.02, 1.158, 4.506], [-8.027, 4.634, 4.506], [-8.027, -4.634, 5.325], [-2.007, 5.793, 5.325], [-6.02, -1.158, 5.325], [-8.027, 2.317, 5.325], [-2.007, -1.158, 5.325], [-4.013, 2.317, 5.325], [-6.02, 5.793, 5.325], [-2.03, 5.813, 7.802], [-4.064, 2.21, 7.728], [-7.935, -4.535, 7.735], [-5.902, -1.272, 7.814], [-7.993, 2.345, 7.813], [-2.062, -1.125, 7.832], [-6.083, 5.775, 7.835], [-2.052, 3.412, 8.382], [-7.916, -0.056, 8.547], [-8.067, -6.804, 8.655], [-5.954, 3.422, 8.745], [-4.023, 0.023, 8.866], [-4.134, 6.96, 8.755], [-6.015, -3.518, 8.96], [-1.8, 8.071, 10.276], [-6.284, -0.381, 11.014], [-1.985, 2.899, 10.711], [-8.238, -6.012, 11.085], [-8.91, -1.893, 11.329], [-5.535, 2.717, 11.178], [-3.371, -2.837, 11.112], [-6.884, -2.545, 12.839], [-7.501, 5.314, 11.714], [-2.96, 0.116, 11.797], [-3.88, 5.185, 11.908], [-7.769, 2.038, 12.156], [-5.043, -0.626, 14.115], [-3.4, 8.016, 12.545], [-8.878, -0.276, 13.705], [-9.93, 3.163, 13.757], [-1.582, 3.042, 13.537], [-5.607, 2.402, 14.167], [-6.798, -4.727, 14.388], [-5.986, 5.426, 14.44], [-2.687, 0.701, 14.719], [-7.79, -2.594, 15.242], [-2.736, -2.38, 14.931], [-3.402, 5.028, 14.776], [-2.122, 7.96, 16.037], [-3.071, 2.893, 16.405], [-6.793, -0.269, 16.253], [-7.596, 4.427, 16.355], [-9.42, -1.603, 17.241], [-8.488, -5.463, 16.899], [-4.162, 0.357, 17.266], [-4.951, 4.916, 17.38], [-8.012, 1.973, 17.606], [-5.518, -3.023, 16.859], [-2.842, 2.819, 19.476], [-3.491, 8.299, 18.571], [-5.695, 2.474, 19.318], [-4.23, -2.771, 19.4], [-9.591, -0.702, 19.934], [-8.711, -6.381, 19.722], [-6.597, -0.445, 19.688], [-7.74, 4.842, 19.705], [-3.274, -0.28, 20.839], [-4.196, 5.711, 21.01], [-9.269, 1.838, 21.302], [-8.245, -3.094, 21.17], [-5.722, 2.426, 22.106], [-4.861, -2.913, 22.212], [-2.803, 3.322, 22.547], [-3.823, 8.301, 22.79], [-6.853, -0.633, 22.573], [-7.994, 4.768, 22.61], [-9.683, -0.872, 23.705], [-8.966, -6.006, 22.927], [-4.42, -0.197, 24.321], [-5.546, 5.051, 24.401], [-8.437, 3.064, 25.005], [-7.19, -3.329, 24.764], [-2.851, 3.059, 25.676], [-3.484, 8.549, 25.916]]}, "structure_relaxed_in_r2scan": {"lattice_angstrom": [[-2.007, 10.427, 0.0], [-8.027, -6.951, 0.0], [-1.113, -2.961, 41.997]], "species": ["Au", "Au", "Au", "Ge", "Au", "Ge", "Ge", "Ge", "Ge", "Y", "Y", "Y", "Y", "Y", "Ge", "Ge", "Ge", "Ge", "Y", "Ge", "Ge", "Y", "Ge", "Ge", "Y", "Ge", "Y", "Y", "Ge", "Ge", "Ge", "Ge", "Ge", "Ge", "Ge", "Ge", "Ge", "Ge", "Ge", "Ge", "Ge", "Ge", "Ge", "Ge", "Ge", "Ge", "Ge", "Ge", "Ge", "Ge", "Ge", "Ge", "Ge", "Ge", "Ge", "Ge", "Ge", "Ge", "Ge", "Ge", "Ge", "Ge", "Ge", "Ge", "Ge", "Ge", "Ge", "Ge", "Ge", "Ge", "Ge", "Ge", "Ge", "Ge", "Ge", "Ge", "Ge", "Ge", "Ge", "Ge", "Ge", "Ge", "Ge", "Ge", "Ge", "Ge", "Ge", "Ge", "Ge", "Ge", "Ge", "Ge", "Ge", "Ge", "Ge", "Ge", "Ge", "Ge", "Ge", "Ge", "Ge", "Ge", "Ge", "Ge", "Ge", "Ge", "Ge", "Ge", "Ge", "Ge", "Ge", "Ge", "Y", "Y", "Ge", "Ge", "Ge", "Ge", "Ge", "Ge", "Y", "Y", "Y", "Ge", "Ge", "Ge", "Y", "Y", "Y", "Y", "Ge", "Ge", "Ge", "Ge", "Y", "Ge", "Au", "Au", "Au", "Au", "Y", "Y", "Y", "Y", "Y", "Y", "Y", "Y", "Au", "Au", "Au", "Au", "Y", "Y", "Y", "Y", "Y", "Y", "Y", "Y", "Au", "Au", "Au", "Au", "Y", "Y", "Y", "Y", "Y", "Y", "Y", "Y"], "cartesian_positions_angstrom": [[-4.424, 5.251, -16.908], [-3.158, 0.055, -16.742], [-6.215, 2.798, -16.45], [-2.051, 8.803, -16.016], [0.443, 4.083, -16.274], [-6.636, -0.942, -14.484], [-2.899, 3.636, -14.989], [-4.344, -2.064, -14.873], [-7.543, 4.365, -14.532], [-7.98, 1.559, -14.006], [-4.976, 5.753, -14.099], [-4.294, 1.206, -14.447], [-6.816, -3.696, -13.5], [-1.737, -1.242, -13.728], [-1.382, 1.895, -13.5], [-2.278, 6.72, -13.11], [0.558, 0.304, -12.771], [-8.154, -1.252, -12.299], [-2.805, 4.024, -11.856], [-7.242, 0.763, -10.994], [-4.948, 6.711, -11.272], [-6.888, 4.004, -11.435], [-5.519, -3.678, -10.897], [-2.701, 0.816, -11.594], [-4.905, -1.059, -11.755], [-5.084, 1.921, -11.816], [-2.054, 8.471, -10.768], [-0.19, 2.044, -10.424], [-7.943, 0.066, -8.644], [-4.147, 6.889, -8.773], [-2.096, 3.526, -8.816], [-6.01, -3.471, -8.488], [-10.026, 3.449, -8.549], [-4.074, -0.043, -8.88], [-6.027, 3.464, -8.729], [-8.103, -2.306, -7.842], [-4.0, -2.248, -7.76], [-2.046, 8.052, -7.794], [-7.983, 4.589, -7.726], [-2.11, 1.154, -7.839], [-4.064, 4.612, -7.802], [-5.93, 1.199, -7.759], [-8.027, -2.317, -5.325], [-2.007, 8.11, -5.325], [-6.02, 1.158, -5.325], [-8.027, 4.634, -5.325], [-2.007, 1.158, -5.325], [-4.013, 4.634, -5.325], [-4.013, -2.317, -5.325], [-6.02, -1.158, -4.506], [-8.027, 2.317, -4.506], [-4.013, 2.317, -4.506], [-6.02, 5.793, -4.506], [-8.027, -4.634, -4.506], [-2.007, 5.793, -4.506], [-2.007, -1.158, -4.506], [-6.02, -1.158, -2.048], [-8.027, 2.317, -2.048], [-4.013, 2.317, -2.048], [-6.02, 5.793, -2.048], [-8.027, -4.634, -2.048], [-2.007, 5.793, -2.048], [-2.007, -1.158, -2.048], [-4.013, 0.0, -1.229], [-6.02, 3.476, -1.229], [-2.007, 3.476, -1.229], [-4.013, 6.951, -1.229], [-6.02, -3.476, -1.229], [-8.027, 0.0, -1.229], [-2.007, 10.427, -1.229], [-4.013, 0.0, 1.229], [-6.02, 3.476, 1.229], [-2.007, 3.476, 1.229], [-4.013, 6.951, 1.229], [-6.02, -3.476, 1.229], [-8.027, 0.0, 1.229], [0.0, 0.0, 1.229], [-2.007, 1.158, 2.048], [-4.013, 4.634, 2.048], [-8.027, -2.317, 2.048], [-2.007, 8.11, 2.048], [-4.013, -2.317, 2.048], [-6.02, 1.158, 2.048], [-8.027, 4.634, 2.048], [-2.007, 1.158, 4.506], [-4.013, 4.634, 4.506], [-8.027, -2.317, 4.506], [-2.007, 8.11, 4.506], [-4.013, -2.317, 4.506], [-6.02, 1.158, 4.506], [-8.027, 4.634, 4.506], [-8.027, -4.634, 5.325], [-2.007, 5.793, 5.325], [-6.02, -1.158, 5.325], [-8.027, 2.317, 5.325], [-2.007, -1.158, 5.325], [-4.013, 2.317, 5.325], [-6.02, 5.793, 5.325], [-2.028, 5.805, 7.796], [-4.046, 2.218, 7.725], [-7.921, -4.54, 7.736], [-5.9, -1.276, 7.808], [-8.001, 2.33, 7.809], [-2.061, -1.153, 7.824], [-6.098, 5.771, 7.839], [-2.03, 3.413, 8.379], [-7.935, -0.063, 8.538], [-8.074, -6.817, 8.629], [-5.95, 3.406, 8.731], [-4.003, 0.019, 8.852], [-4.122, 6.931, 8.751], [-6.016, -3.519, 8.982], [-1.821, 8.052, 10.255], [-6.284, -0.314, 10.937], [-1.956, 2.876, 10.718], [-8.183, -6.001, 11.074], [-8.977, -1.872, 11.321], [-5.554, 2.728, 11.18], [-3.32, -2.832, 11.141], [-6.905, -2.518, 12.742], [-7.495, 5.365, 11.726], [-2.933, 0.112, 11.752], [-3.897, 5.154, 11.948], [-7.775, 2.047, 12.14], [-5.067, -0.604, 14.129], [-3.35, 8.026, 12.589], [-8.821, -0.263, 13.667], [-9.907, 3.188, 13.754], [-1.602, 3.06, 13.543], [-5.599, 2.409, 14.164], [-6.806, -4.73, 14.438], [-6.06, 5.417, 14.503], [-2.705, 0.716, 14.699], [-7.742, -2.573, 15.175], [-2.773, -2.399, 14.92], [-3.427, 5.021, 14.806], [-2.1, 8.06, 15.973], [-3.051, 2.889, 16.446], [-6.761, -0.295, 16.299], [-7.638, 4.492, 16.497], [-9.442, -1.582, 17.135], [-8.55, -5.558, 16.903], [-4.129, 0.343, 17.268], [-4.952, 4.892, 17.415], [-7.993, 1.957, 17.596], [-5.58, -3.021, 16.917], [-2.78, 2.822, 19.47], [-3.462, 8.305, 18.526], [-5.645, 2.459, 19.31], [-4.153, -2.774, 19.38], [-9.595, -0.749, 19.827], [-8.72, -6.433, 19.711], [-6.602, -0.431, 19.632], [-7.741, 4.779, 19.706], [-3.279, -0.285, 20.832], [-4.166, 5.698, 20.999], [-9.236, 1.785, 21.256], [-8.235, -3.084, 21.194], [-5.72, 2.451, 22.085], [-4.837, -2.943, 22.172], [-2.809, 3.339, 22.644], [-3.83, 8.321, 22.785], [-6.867, -0.646, 22.493], [-7.951, 4.773, 22.605], [-9.67, -0.885, 23.65], [-8.941, -6.033, 22.855], [-4.542, -0.235, 24.271], [-5.372, 5.064, 24.395], [-8.318, 3.024, 24.972], [-7.159, -3.363, 24.724], [-2.792, 3.056, 25.935], [-3.512, 8.655, 25.807]]}}], "notes_on_the_results": {"notes": ["in its cell the two crystals have mixed, so the interface isn't abrupt: the barrier there is that of the mixed layer found, and not of the contact's own crystal and face, and the interface energy includes the heat of that reaction, as far as this thin cell and short search let it go", "the search could add or remove atoms at the chemical potentials given, as if from a reservoir, and the interface energy includes what that gained; had the two crystals been their only source, with pure elements left over, the same cells would give −1.00 J/m², or less if those elements reacted in turn"]}, "run_times": ["structure search with the learned potential PET-MAD (172 atoms): 990 s on 16 vCPUs (AMD EPYC).", "r²SCAN relaxation in our DFT code (172 atoms): 255 s on 60 vCPUs (Intel Xeon).", "r²SCAN single point in our DFT code (172 atoms): 738 s on 60 vCPUs (AMD EPYC)."]}